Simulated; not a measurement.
{"material": "monolayer PtS₂ on WSi₂(110)", "family": "contacts to monolayer semiconductors", "design": {"channel": "PtS2", "contact": "WSi2", "face": null}, "system": "monolayer PtS₂ on WSi₂(110)", "channel": "PtS₂", "contact": "WSi₂", "contact_structure": "C11b", "contact_face": "(110)", "method": "One unstrained sheet on a slab of the contact, relaxed in r²SCAN+rVV10 by our DFT code, with 0.1 eV of Gaussian smearing, from a structure that the learned potential PET-MAD had chosen and relaxed. The Fermi level and the electrostatic potential are from r²SCAN+rVV10 single points in our DFT code. The work of separation is from r²SCAN+rVV10 single points on the whole and its two parts, in our DFT code. The free sheet's HSE06 band edges, from our DFT code, with corrections for spin–orbit coupling and the k-mesh from r²SCAN+rVV10 in VASP 6.6.1 (our patched build), are placed by the electrostatic potential at the sheet's innermost atoms. The values are the cells' weighted mean. The sheet can shift the work function even of this contact's underside, so that is taken from a single point on each bare slab, with the contact's atoms left in place, in r²SCAN+rVV10 in our DFT code. The change in the vacuum level is counted from that bare underside too, so it includes any change that the sheet makes by moving the contact's top atoms.", "check_against_measurements": {"summary": "Against published spectra of 18 monolayers on clean conductors (such as those of Bruix et al.), hole barriers were 0.20 eV off (root mean square, and 0.64 at worst), and the change from one channel to another 0.13 eV off, while three monolayer transistors' electron barriers (Xing et al. and Liu et al.) were 0.16 to 0.63 eV under the calculated ones. The change from one contact to another is much less sure: in those spectra it was 0.23 eV off, no better than predicting no change (0.20), and in devices, mostly of thicker flakes that were calculated as one sheet, it was 0.34 eV off against 0.42, a gain that rests on one laboratory's series, with only 5 of 14 large calculated changes measured at half their size or more. One more measured contact gave no result, as its relaxation didn't settle. A later comparison, with one spectrum each of MoSSe, WSSe, PtTe₂, phosphorene, arsenene and PbI₂ (such as that of Sakano et al.), was worse: their hole barriers were 0.38 eV off (0.73 for phosphorene), and a change of channel 0.41 eV, against 0.73 for predicting none. Beyond those, only the dichalcogenides of Mo and W, PtSe₂, InSe and GaSe were compared. The other properties, the metallic compounds and most of the other contacts weren't.", "properties": {"electron barrier": {"bar": "missed, with an error of 0.23 eV in a change of contact in spectra, against 0.20 for predicting no change, though it met the bar in devices and, over all the spectra, for a change of channel", "least_change_taken_as_resolved": "0.45 eV"}, "hole barrier": {"bar": "missed, with an error of 0.23 eV in a change of contact in spectra, against 0.20 for predicting no change, though it met the bar in devices and, over all the spectra, for a change of channel", "least_change_taken_as_resolved": "0.45 eV"}}, "failed": {"a barrier's change between two contacts, against spectra": "an error in a change of 0.23 eV, against a bar of 0.40 and 0.20 for predicting no change, though it beat that against devices"}}, "limits": "This is an ideal, clean and static contact to an undoped sheet, unlike a metal that is evaporated straight onto one. The free sheet's edges are moved rigidly, which leaves out the contact's screening of the gap and the mixing of their states. Barriers read from transistors can be far lower. Only pure Fe, Co and Ni have spin, and no charge density wave is looked for, though a contact's free top layer can relax into one. A thin slab's work function and the change in its vacuum level swing with its thickness, and the sheet can settle differently on each slab. Here the two slabs' changes are 0.07 eV apart (1.7% of the work function).", "caution": "Some of these results are doubtful; see the notes after them.", "definitions": "The electron barrier is the sheet's conduction edge less the Fermi level, and the hole barrier the Fermi level less its valence edge. The spacing is between the two facing planes of atoms. The work of separation parts the two without letting either relax.", "free_sheet": {"structure": "1T", "lattice_A": [3.523, 3.523], "ionisation_energy_eV": 6.964, "electron_affinity_eV": 4.313}, "values": {"electron_barrier_eV": 1.453, "hole_barrier_eV": 1.197, "work_function_of_slab_underside_eV": 4.404, "vacuum_level_change_on_adding_sheet_eV": 1.167, "rigid_work_of_separation_J_per_m2": 1.999, "spacing_between_outer_planes_A": 2.329}, "cells": [{"contact_thickness": "4 planes", "contact_strains": [0.0355, 0.0281], "area_A2": 75.25, "weight": 0.5, "values": {"electron_barrier_eV": 1.452, "hole_barrier_eV": 1.198, "work_function_of_slab_underside_eV": 4.439, "vacuum_level_change_on_adding_sheet_eV": 1.13, "rigid_work_of_separation_J_per_m2": 1.98, "spacing_between_outer_planes_A": 2.328}, "largest_force_eV_per_A": 0.03, "structure_from_learned_potential": {"cell_A": [[-1.762, 9.154, 0.0], [-7.047, -6.103, 0.0], [0.0, 0.0, 25.93]], "symbols": ["Pt", "S", "S", "Pt", "S", "S", "Pt", "S", "S", "Pt", "S", "S", "Pt", "S", "S", "Pt", "S", "S", "Pt", "S", "S", "W", "W", "W", "W", "Si", "Si", "Si", "Si", "Si", "Si", "Si", "Si", "W", "W", "W", "W", "Si", "Si", "Si", "Si", "Si", "Si", "Si", "Si", "W", "W", "W", "W", "Si", "Si", "Si", "Si", "Si", "Si", "Si", "Si", "W", "W", "W", "W", "Si", "Si", "Si", "Si", "Si", "Si", "Si", "Si"], "positions_A": [[-6.894, 4.139, 17.406], [-7.164, 5.955, 18.93], [-5.18, 5.338, 16.112], [-8.688, 7.138, 17.555], [-8.734, 9.206, 18.818], [-6.921, 8.16, 16.412], [-5.124, 7.19, 17.512], [-5.0, 9.208, 18.663], [-2.948, 8.415, 15.66], [-6.919, 10.2, 17.554], [-6.863, 12.324, 18.64], [-5.334, 11.117, 16.049], [-1.582, 7.158, 17.321], [-1.655, 9.19, 18.549], [0.214, 8.119, 16.219], [-3.373, 10.213, 17.238], [-3.52, 12.231, 18.607], [-1.513, 11.324, 16.193], [-5.164, 13.264, 17.231], [-5.105, 15.281, 18.541], [-3.244, 14.185, 16.077], [-0.945, 4.626, 13.704], [-4.302, 1.563, 13.708], [-0.005, -0.013, 13.641], [-3.54, -3.152, 13.712], [-2.675, 6.596, 13.657], [-6.223, 3.524, 13.662], [-1.711, 2.077, 13.646], [-5.343, -0.996, 13.968], [-2.761, -0.59, 13.731], [-6.186, -3.562, 13.815], [-3.516, 4.066, 13.644], [-6.965, 1.039, 13.773], [-6.166, 0.0, 11.47], [-2.642, 3.051, 11.47], [-5.285, -4.577, 11.47], [-1.762, -1.526, 11.47], [-7.935, 2.043, 11.499], [-4.412, 5.094, 11.499], [-7.054, -2.534, 11.499], [-3.531, 0.517, 11.499], [-0.873, 1.008, 11.499], [-4.397, -2.043, 11.499], [-1.754, 5.585, 11.499], [-5.277, 2.534, 11.499], [-4.404, 1.526, 9.288], [-0.881, 4.577, 9.288], [-3.523, -3.051, 9.288], [0.0, 0.0, 9.288], [-6.173, 3.568, 9.234], [-2.65, 6.62, 9.234], [-5.292, -1.008, 9.234], [-1.769, 2.043, 9.234], [-6.158, -3.568, 9.234], [-2.635, -0.517, 9.234], [-7.039, 1.008, 9.234], [-3.516, 4.06, 9.234], [-2.642, 3.051, 7.126], [-6.166, 0.0, 7.126], [-1.762, -1.526, 7.126], [-5.285, -4.577, 7.126], [-4.412, 5.094, 7.0], [-7.935, 2.043, 7.0], [-3.531, 0.517, 7.0], [-7.054, -2.534, 7.0], [-4.397, -2.043, 7.0], [-0.873, 1.008, 7.0], [-5.277, 2.534, 7.0], [-1.754, 5.585, 7.0]]}, "structure_after_dft": {"cell_A": [[-1.762, 9.154, 0.0], [-7.047, -6.103, 0.0], [0.0, 0.0, 25.93]], "symbols": ["Pt", "S", "S", "Pt", "S", "S", "Pt", "S", "S", "Pt", "S", "S", "Pt", "S", "S", "Pt", "S", "S", "Pt", "S", "S", "W", "W", "W", "W", "Si", "Si", "Si", "Si", "Si", "Si", "Si", "Si", "W", "W", "W", "W", "Si", "Si", "Si", "Si", "Si", "Si", "Si", "Si", "W", "W", "W", "W", "Si", "Si", "Si", "Si", "Si", "Si", "Si", "Si", "W", "W", "W", "W", "Si", "Si", "Si", "Si", "Si", "Si", "Si", "Si"], "positions_A": [[-6.977, 4.142, 17.357], [-7.358, 5.849, 18.944], [-5.247, 5.338, 16.135], [-8.77, 7.153, 17.565], [-8.85, 9.258, 18.75], [-6.96, 8.133, 16.435], [-5.148, 7.206, 17.476], [-5.041, 9.235, 18.604], [-3.073, 8.488, 15.601], [-7.003, 10.204, 17.513], [-6.969, 12.312, 18.598], [-5.402, 11.142, 16.039], [-1.715, 7.155, 17.276], [-1.745, 9.204, 18.5], [0.085, 8.076, 16.117], [-3.458, 10.256, 17.188], [-3.589, 12.228, 18.603], [-1.576, 11.368, 16.15], [-5.243, 13.267, 17.243], [-5.177, 15.276, 18.547], [-3.323, 14.184, 16.078], [-0.966, 4.627, 13.7], [-4.309, 1.564, 13.688], [0.012, 0.004, 13.629], [-3.554, -3.162, 13.699], [-2.692, 6.585, 13.666], [-6.243, 3.528, 13.684], [-1.699, 2.107, 13.659], [-5.38, -1.013, 14.076], [-2.812, -0.625, 13.804], [-6.193, -3.594, 13.89], [-3.542, 4.056, 13.649], [-6.943, 1.056, 13.868], [-6.166, 0.0, 11.483], [-2.642, 3.051, 11.483], [-5.285, -4.577, 11.483], [-1.762, -1.526, 11.483], [-7.935, 2.043, 11.513], [-4.412, 5.094, 11.513], [-7.054, -2.534, 11.513], [-3.531, 0.517, 11.513], [-0.873, 1.008, 11.513], [-4.397, -2.043, 11.513], [-1.754, 5.585, 11.513], [-5.277, 2.534, 11.513], [-4.404, 1.526, 9.268], [-0.881, 4.577, 9.268], [-3.523, -3.051, 9.268], [0.0, 0.0, 9.268], [-6.173, 3.568, 9.248], [-2.65, 6.62, 9.248], [-5.292, -1.008, 9.248], [-1.769, 2.043, 9.248], [-6.158, -3.568, 9.248], [-2.635, -0.517, 9.248], [-7.039, 1.008, 9.248], [-3.516, 4.06, 9.248], [-2.642, 3.051, 7.148], [-6.166, 0.0, 7.148], [-1.762, -1.526, 7.148], [-5.285, -4.577, 7.148], [-4.412, 5.094, 6.997], [-7.935, 2.043, 6.997], [-3.531, 0.517, 6.997], [-7.054, -2.534, 6.997], [-4.397, -2.043, 6.997], [-0.873, 1.008, 6.997], [-5.277, 2.534, 6.997], [-1.754, 5.585, 6.997]]}}, {"contact_thickness": "5 planes", "contact_strains": [0.0355, 0.0281], "area_A2": 75.25, "weight": 0.5, "values": {"electron_barrier_eV": 1.454, "hole_barrier_eV": 1.196, "work_function_of_slab_underside_eV": 4.368, "vacuum_level_change_on_adding_sheet_eV": 1.204, "rigid_work_of_separation_J_per_m2": 2.018, "spacing_between_outer_planes_A": 2.33}, "largest_force_eV_per_A": 0.018, "structure_from_learned_potential": {"cell_A": [[-1.762, 9.154, 0.0], [-7.047, -6.103, 0.0], [0.0, 0.0, 28.185]], "symbols": ["Pt", "S", "S", "Pt", "S", "S", "Pt", "S", "S", "Pt", "S", "S", "Pt", "S", "S", "Pt", "S", "S", "Pt", "S", "S", "W", "W", "W", "W", "Si", "Si", "Si", "Si", "Si", "Si", "Si", "Si", "W", "W", "W", "W", "Si", "Si", "Si", "Si", "Si", "Si", "Si", "Si", "W", "W", "W", "W", "Si", "Si", "Si", "Si", "Si", "Si", "Si", "Si", "W", "W", "W", "W", "Si", "Si", "Si", "Si", "Si", "Si", "Si", "Si", "W", "W", "W", "W", "Si", "Si", "Si", "Si", "Si", "Si", "Si", "Si"], "positions_A": [[-11.335, -0.488, 19.806], [-11.38, 1.58, 21.067], [-9.566, 0.531, 18.663], [-13.036, 2.582, 19.568], [-13.109, 4.615, 20.796], [-11.239, 3.542, 18.467], [-9.565, 2.574, 19.801], [-9.509, 4.698, 20.887], [-7.982, 3.489, 18.296], [-11.302, 5.667, 19.654], [-11.581, 7.477, 21.185], [-9.586, 6.868, 18.359], [-6.019, 2.586, 19.485], [-6.168, 4.605, 20.855], [-4.159, 3.7, 18.444], [-7.81, 5.637, 19.477], [-7.75, 7.655, 20.788], [-5.888, 6.557, 18.323], [-9.529, 8.719, 19.759], [-9.408, 10.736, 20.911], [-7.353, 9.946, 17.902], [-0.897, 4.478, 15.954], [-4.41, 1.513, 15.88], [0.102, 0.036, 15.948], [-3.587, -3.001, 15.945], [-2.704, 6.634, 16.229], [-6.116, 3.605, 15.9], [-1.822, 2.002, 15.916], [-5.318, -1.031, 15.911], [-2.558, -0.485, 16.031], [-6.159, -3.564, 15.897], [-3.544, 4.062, 16.073], [-7.166, 0.933, 15.99], [-6.166, 0.0, 13.714], [-2.642, 3.051, 13.714], [-5.285, -4.577, 13.714], [-1.762, -1.526, 13.714], [-7.935, 2.043, 13.748], [-4.412, 5.094, 13.748], [-7.054, -2.534, 13.748], [-3.531, 0.517, 13.748], [-0.873, 1.008, 13.748], [-4.397, -2.043, 13.748], [-1.754, 5.585, 13.748], [-5.277, 2.534, 13.748], [-4.404, 1.526, 11.503], [-0.881, 4.577, 11.503], [-3.523, -3.051, 11.503], [0.0, 0.0, 11.503], [-6.173, 3.568, 11.493], [-2.65, 6.62, 11.493], [-5.292, -1.008, 11.493], [-1.769, 2.043, 11.493], [-6.158, -3.568, 11.493], [-2.635, -0.517, 11.493], [-7.039, 1.008, 11.493], [-3.516, 4.06, 11.493], [-2.642, 3.051, 9.295], [-6.166, 0.0, 9.295], [-1.762, -1.526, 9.295], [-5.285, -4.577, 9.295], [-4.412, 5.094, 9.239], [-7.935, 2.043, 9.239], [-3.531, 0.517, 9.239], [-7.054, -2.534, 9.239], [-4.397, -2.043, 9.239], [-0.873, 1.008, 9.239], [-5.277, 2.534, 9.239], [-1.754, 5.585, 9.239], [-0.881, 4.577, 7.132], [-4.404, 1.526, 7.132], [0.0, 0.0, 7.132], [-3.523, -3.051, 7.132], [-2.65, 6.62, 7.0], [-6.173, 3.568, 7.0], [-1.769, 2.043, 7.0], [-5.292, -1.008, 7.0], [-2.635, -0.517, 7.0], [-6.158, -3.568, 7.0], [-3.516, 4.06, 7.0], [-7.039, 1.008, 7.0]]}, "structure_after_dft": {"cell_A": [[-1.762, 9.154, 0.0], [-7.047, -6.103, 0.0], [0.0, 0.0, 28.185]], "symbols": ["Pt", "S", "S", "Pt", "S", "S", "Pt", "S", "S", "Pt", "S", "S", "Pt", "S", "S", "Pt", "S", "S", "Pt", "S", "S", "W", "W", "W", "W", "Si", "Si", "Si", "Si", "Si", "Si", "Si", "Si", "W", "W", "W", "W", "Si", "Si", "Si", "Si", "Si", "Si", "Si", "Si", "W", "W", "W", "W", "Si", "Si", "Si", "Si", "Si", "Si", "Si", "Si", "W", "W", "W", "W", "Si", "Si", "Si", "Si", "Si", "Si", "Si", "Si", "W", "W", "W", "W", "Si", "Si", "Si", "Si", "Si", "Si", "Si", "Si"], "positions_A": [[-11.418, -0.464, 19.813], [-11.5, 1.642, 20.993], [-9.608, 0.512, 18.681], [-13.17, 2.588, 19.519], [-13.202, 4.637, 20.744], [-11.372, 3.514, 18.36], [-9.65, 2.586, 19.756], [-9.615, 4.695, 20.841], [-8.05, 3.521, 18.283], [-11.387, 5.68, 19.605], [-11.775, 7.381, 21.198], [-9.657, 6.876, 18.379], [-6.106, 2.641, 19.433], [-6.239, 4.613, 20.85], [-4.223, 3.753, 18.398], [-7.891, 5.648, 19.485], [-7.823, 7.656, 20.79], [-5.966, 6.563, 18.32], [-9.555, 8.743, 19.721], [-9.452, 10.771, 20.848], [-7.485, 10.03, 17.848], [-0.912, 4.468, 15.944], [-4.392, 1.532, 15.876], [0.098, 0.039, 15.93], [-3.609, -3.0, 15.943], [-2.739, 6.624, 16.311], [-6.106, 3.636, 15.903], [-1.843, 2.007, 15.924], [-5.336, -1.039, 15.912], [-2.535, -0.473, 16.106], [-6.179, -3.573, 15.894], [-3.551, 4.035, 16.131], [-7.22, 0.899, 16.052], [-6.166, 0.0, 13.72], [-2.642, 3.051, 13.72], [-5.285, -4.577, 13.72], [-1.762, -1.526, 13.72], [-7.935, 2.043, 13.762], [-4.412, 5.094, 13.762], [-7.054, -2.534, 13.762], [-3.531, 0.517, 13.762], [-0.873, 1.008, 13.762], [-4.397, -2.043, 13.762], [-1.754, 5.585, 13.762], [-5.277, 2.534, 13.762], [-4.404, 1.526, 11.501], [-0.881, 4.577, 11.501], [-3.523, -3.051, 11.501], [0.0, 0.0, 11.501], [-6.173, 3.568, 11.505], [-2.65, 6.62, 11.505], [-5.292, -1.008, 11.505], [-1.769, 2.043, 11.505], [-6.158, -3.568, 11.505], [-2.635, -0.517, 11.505], [-7.039, 1.008, 11.505], [-3.516, 4.06, 11.505], [-2.642, 3.051, 9.276], [-6.166, 0.0, 9.276], [-1.762, -1.526, 9.276], [-5.285, -4.577, 9.276], [-4.412, 5.094, 9.247], [-7.935, 2.043, 9.247], [-3.531, 0.517, 9.247], [-7.054, -2.534, 9.247], [-4.397, -2.043, 9.247], [-0.873, 1.008, 9.247], [-5.277, 2.534, 9.247], [-1.754, 5.585, 9.247], [-0.881, 4.577, 7.151], [-4.404, 1.526, 7.151], [0.0, 0.0, 7.151], [-3.523, -3.051, 7.151], [-2.65, 6.62, 6.999], [-6.173, 3.568, 6.999], [-1.769, 2.043, 6.999], [-5.292, -1.008, 6.999], [-2.635, -0.517, 6.999], [-6.158, -3.568, 6.999], [-3.516, 4.06, 6.999], [-7.039, 1.008, 6.999]]}}], "notes_on_the_results": {"notes": ["in the first cell, the atoms of the sheet's lowest plane lie from 1.85 to 2.68 Å over the contact's top plane, and the barriers are means over places that differ by up to 1.52 eV", "in the second cell, the atoms of the sheet's lowest plane lie from 1.85 to 2.69 Å over the contact's top plane, and the barriers are means over places that differ by up to 1.52 eV", "a bond in the sheet has changed by over 10%, so the barriers only say where the free sheet's edges would lie"]}, "run_times": ["starting structure from the learned potential PET-MAD, 2 runs (69 to 81 atoms): 52 to 62 s each on 16 vCPUs (AMD EPYC).", "r²SCAN+rVV10 relaxation in our DFT code, 2 runs (69 to 81 atoms): 194 to 515 s each on 16 vCPUs (AMD EPYC).", "r²SCAN+rVV10 single point in our DFT code, 2 runs (69 to 81 atoms): 67 to 128 s each on 60 vCPUs (AMD EPYC, Intel Xeon).", "r²SCAN+rVV10 single points on the whole and its two parts in our DFT code, 2 runs (69 to 81 atoms): 95 to 152 s each on 16 vCPUs (AMD EPYC).", "single point in r²SCAN+rVV10, in our DFT code, 2 runs (48 to 60 atoms): 58 to 67 s each on 16 vCPUs (AMD EPYC, Intel Xeon)."]}